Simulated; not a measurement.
{"formula": "Nb3CoAl3Ge2", "space_group": "P-62m", "property": "plasma frequency and Fermi velocity", "method": {"name": "r²SCAN", "program": "The DFT code and BoltzTraP2 26.3.1", "known_error": "In our tests on 28 metals, its plasma frequencies missed the measured ones by 13% in the median and were mostly too high, most of all in the magnets Fe and FeSn, at 1.7 and 2.6 times the measured."}, "notes": ["BoltzTraP2 interpolated the bands from 336 irreducible k-points. The sums over the Fermi surface are at 300 K, without spin–orbit coupling. The plasma frequency is Drude's, unscreened. All electrons are taken to have one mean free path λ, which isn't calculated. Correlations that make electrons heavier are left out.", "The remaining notes are on the crystal's structure and ground state.", "r²SCAN puts the magnetic metals Cr, Fe and Co too low in energy beside many of their compounds, so one that has been made can seem unstable, most of all where that element is among its competing phases."], "values": {"plasma_frequency_eV": 2.23, "rms_fermi_velocity_1e5_m_per_s": 3.17, "resistivity_times_mean_free_path_1e-16_ohm_m2": 32.7, "lowest_plasma_frequency_eV": 1.87, "highest_plasma_frequency_eV": 2.81, "resistivity_times_mean_free_path_along_best_axis_1e-16_ohm_m2": 20.1, "resistivity_times_mean_free_path_along_worst_axis_1e-16_ohm_m2": 47.6}, "structure": {"cell": {"a": 6.629, "c": 3.58}, "sites": [["Nb", "3f", 0.399, 0, 0], ["Co", "1a", 0, 0, 0], ["Al", "3g", 0.7598, 0, 0.5], ["Ge", "2d", "1/3", "2/3", 0.5]], "relaxed_in": "r²SCAN", "starting_structure": "a calculated one from the Alexandria database"}, "ground_state": {"method": "r²SCAN", "program": "dft", "energy_above_hull_meV_per_atom": 99, "magnetic_order": "none"}, "notes_on_the_results": {"notes": ["The plasma frequency is 1.87 eV in the ab plane and 2.81 along c, with a root mean square of 2.23. On their own k-mesh, these sums have 0.29 states per eV and atom at the Fermi level.", "The resistivity times λ is 47.6 × 10⁻¹⁶ Ω m² in the ab plane and 20.1 along c, with a harmonic mean of 32.7."]}, "run_times": {"this_property": ["r²SCAN single point with band energies, 2 runs (9 atoms, 396 k-points): 20 s (bands at 56 k-points) and 29 s (bands at 140 k-points) on 4 vCPUs (AMD EPYC).", "r²SCAN single point with band energies, 3 runs (9 atoms, 396 k-points): from 12 s (bands at 336 k-points) to 15 s (bands at 320 k-points) on 16 vCPUs, summing to 42 s.", "BoltzTraP2, band interpolation and Boltzmann transport, 3 runs (9 atoms, 5 bands): from 3 s (140 irreducible k-points) to 5 s (336 irreducible k-points) on 4 vCPUs (AMD EPYC), summing to 12 s.", "Together these used 15 vCPU-minutes."]}}